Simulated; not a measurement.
{"formula": "Ca3Cd2Ga", "space_group": "P-3m1", "property": "relaxed structure and formation energy", "method": {"name": "r²SCAN", "program": "dft", "known_error": "On alloys and other crystals with few anions or none in our tests, it missed measured formation enthalpies by 0.05 eV per atom and volumes by 1.5% on average. Its competing phases and elements may have used any of our builds. Put on one zero, their energies agreed within 0.13 meV per atom in nine of ten, but about one magnetic run in fifty ended in another state."}, "notes": ["A learned potential took the relaxation's first steps, and DFT finished it. No distortion of lower symmetry was looked for, except any that an order of spins or orbitals brings, so the crystal may be unstable against one.", "The hull is built from a list of measured and predicted phases of these elements, in the same method. Most of those were relaxed by a learned potential and then loosely by DFT, which in a few left the potential's cell as it was.", "The states at the Fermi level are averaged over about 0.1 eV.", "A label such as Ca1 counts that element's sites, in the structure's order.", "The formation energy is relative to fcc Ca, hcp Cd and α-Ga.", "Our list of phases has no other structure of this formula, so none was compared."], "values": {"formation_energy_eV_per_atom": -0.414, "energy_above_hull_meV_per_atom": 14, "cohesive_energy_eV_per_atom": 2.29, "band_gap_eV": 0.0, "states_at_fermi_level_per_eV_per_atom": 0.51, "unenhanced_sommerfeld_coefficient_mJ_per_K2_per_mol_of_atoms": 1.19, "density_g_per_cm3": 4.32, "volume_Å3_per_atom": 26.56, "magnetic_order": "none", "dimensions_of_bonding": 3, "is_polar": false, "nearest_neighbours_Å": {"Ca–Cd": 3.23, "Ca–Ga": 3.23}, "neighbours": {"Ca1": "6 Cd at 3.23 Å, 2 Ga at 3.27 Å and 6 Ca at 3.80 Å", "Ca2": "3 Ga at 3.23 Å, 5 Cd (1 at 3.24, 1 at 3.29 and 3 at 3.30 Å) and 6 Ca (3 at 3.67 and 3 at 3.80 Å)", "Cd": "8 Ca at 3.23 to 3.30 Å and 3 Cd at 3.70 Å", "Ga": "8 Ca (6 at 3.23 and 2 at 3.27 Å) [cube]"}, "shortest_distances_of_other_pairs_Å": {"Cd–Ga": 3.79}, "lowest_mixture_of_other_formulas": [{"formula": "CaCd", "space_group": "Pm-3m", "share_of_atoms": 0.667, "formation_energy_eV_per_atom": -0.374, "structure_is_from": "the Materials Project"}, {"formula": "CaGa", "space_group": "Cmcm", "share_of_atoms": 0.333, "formation_energy_eV_per_atom": -0.534, "structure_is_from": "the Materials Project"}], "energy_above_that_mixture_meV_per_atom": 14}, "structure": {"cell": {"a": 5.308, "c": 6.531}, "sites": [["Ca", "1a", 0, 0, 0], ["Ca", "2d", "1/3", "2/3", 0.3448], ["Cd", "2d", "1/3", "2/3", 0.8416], ["Ga", "1b", 0, 0, 0.5]], "relaxed_in": "r²SCAN", "before_relaxation": {"source": "a calculated one from the Alexandria database", "space_group": "P-3m1", "cell": {"a": 5.345, "c": 6.57}, "sites": [["Ca", "1a", 0, 0, 0], ["Ca", "2d", "1/3", "2/3", 0.3438], ["Cd", "2d", "1/3", "2/3", 0.8386], ["Ga", "1b", 0, 0, 0.5]]}}, "notes_on_the_results": {"notes": ["The relaxed crystal is itself among the listed phases, one from Alexandria.", "No lower state came from starting with parallel or opposed spins."]}, "run_times": {"relaxation_and_ground_state": ["The learned potential PET-MAD, first guess at the structure, which DFT may not use (6 atoms): 14 s on 4 vCPUs (AMD EPYC).", "r²SCAN single point, 9 runs: from 9 s (6 atoms, 288 k-points, light settings) to 33 s (6 atoms, 288 k-points, spin-polarised, light settings) on 4 vCPUs (Intel Xeon), summing to 2.8 min.", "r²SCAN single point, 2 runs (12 atoms, 144 k-points, spin-polarised, light settings): 9 to 11 s each on 16 vCPUs (Intel Xeon).", "r²SCAN relaxation (6 atoms, 288 k-points, 4 steps): 19 s on 4 vCPUs (Intel Xeon).", "r²SCAN single point with band energies (6 atoms, 288 k-points, bands at 170 k-points): 41 s on 4 vCPUs (Intel Xeon).", "Together these used 22 vCPU-minutes."]}}